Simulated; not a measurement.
{"formula": "V6FeCo", "space_group": "Pm-3", "property": "plasma frequency and Fermi velocity", "method": {"name": "r²SCAN", "program": "The DFT code and BoltzTraP2 26.3.1", "known_error": "In our tests on 28 metals, its plasma frequencies missed the measured ones by 13% in the median and were mostly too high, most of all in the magnets Fe and FeSn, at 1.7 and 2.6 times the measured."}, "notes": ["BoltzTraP2 interpolated the bands from 148 irreducible k-points. The sums over the Fermi surface are at 300 K, without spin–orbit coupling. The plasma frequency is Drude's, unscreened. All electrons are taken to have one mean free path λ, which isn't calculated. Correlations that make electrons heavier are left out.", "These are the figures of the magnetic order that is given, and can change much with that order.", "The remaining notes are on the crystal's structure and ground state.", "r²SCAN puts the magnetic metals Cr, Fe and Co too low in energy beside many of their compounds, so one that has been made can seem unstable, most of all where that element is among its competing phases.", "r²SCAN can give a metal moments that are too large, or that the real one lacks, and can choose the wrong order."], "values": {"plasma_frequency_eV": 3.22, "rms_fermi_velocity_1e5_m_per_s": 2.79, "resistivity_times_mean_free_path_1e-16_ohm_m2": 13.8}, "structure": {"cell": {"a": 4.626}, "sites": [["V", "6f", 0.2496, 0, 0.5], ["Fe", "1a", 0, 0, 0], ["Co", "1b", 0.5, 0.5, 0.5]], "relaxed_in": "r²SCAN", "starting_structure": "a calculated one from the Open Quantum Materials Database"}, "ground_state": {"method": "r²SCAN", "program": "dft", "energy_above_hull_meV_per_atom": 4, "magnetic_order": "antiferromagnetic"}, "notes_on_the_results": {"notes": ["On their own k-mesh, these sums have 0.63 states per eV and atom at the Fermi level."]}, "run_times": {"this_property": ["r²SCAN single point with band energies, 5 runs (16 atoms, 432 k-points, spin-polarised): from 17 s (bands at 61 k-points) to 67 s (bands at 320 k-points) on 16 vCPUs (AMD EPYC), summing to 3.1 min.", "BoltzTraP2, band interpolation and Boltzmann transport, 3 runs (16 atoms, 22 bands): from 10 s (148 irreducible k-points) to 11 s (61 irreducible k-points) on 4 vCPUs (AMD EPYC), summing to 32 s.", "Together these used 51 vCPU-minutes."]}}